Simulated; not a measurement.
{"formula": "VAgSb", "space_group": "P4/nmm", "property": "Bader charges", "method": {"name": "r²SCAN, with Bader's analysis of the density", "program": "our DFT code", "known_error": "In our tests on over 100 crystals, our DFT code's and VASP's mean charges of an element differed by 0.01 e in the median, and by about 0.3 e at most, in perchlorates, where our DFT code's match a calculation with all the electrons."}, "notes": ["A Bader charge is not an oxidation state: in a salt it's usually smaller, and in an alloy it also counts how the atoms share the space.", "Our own script averages the atoms' charges, and gives any maximum of the density on a bond between two like atoms of a non-metal or metalloid to those atoms.", "Electrons between the atoms, as in an electride, count as an atom's unless the density has a maximum there.", "The values leave out spin–orbit coupling.", "The remaining notes are on the crystal's structure and ground state.", "r²SCAN can give a metal moments that are too large, or that the real one lacks, and can choose the wrong order."], "structure": {"origin_choice": 2, "cell": {"a": 3.225, "c": 11.857}, "sites": [["V", "2c", 0.25, 0.25, 0.0534], ["Ag", "2c", 0.25, 0.25, 0.5701], ["Sb", "2c", 0.25, 0.25, 0.8079]], "relaxed_in": "r²SCAN", "starting_structure": "a calculated one from the Alexandria database"}, "values": {"mean_charges_e": {"V": 0.46, "Ag": -0.01, "Sb": -0.45}, "mean_basin_volumes_Å3": {"V": 12.6, "Ag": 22.2, "Sb": 26.9}}, "ground_state": {"method": "r²SCAN", "program": "our DFT code", "energy_above_hull_meV_per_atom": 163, "magnetic_order": "antiferromagnetic"}, "run_times": {"this_property": ["Our DFT code, r²SCAN single point with Bader charges (6 atoms, 726 k-points, spin-polarised): 2.1 min on 4 vCPUs (Intel Xeon)."]}}